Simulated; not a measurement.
{"formula": "La4Si2O7Se3", "space_group": "I4_1/amd", "property": "point defect", "of": {"defect": "Si vacancy"}, "method": {"name": "r²SCAN supercell at one k-point, searched from several starting structures in PBEsol, corrected for its size, and set against HSE06's band edges", "program": "VASP 6.6.1, with our DFT code for the band edges and the permittivity, and pydefect 0.10.1 for the correction"}, "notes": ["Charges from +2 to −4 were calculated, in a supercell of 64 atoms whose images lie 11.4 Å apart. There, at one mean-value k-point, away from Γ, VASP relaxed 42 defect structures with PBEsol, and then, with r²SCAN, the best at each charge that the defect held. A relaxation stops, often at its first step in the second functional, once it is predicted to gain under 4 meV more in the first or 8 meV in the second, and that gain is counted. One that runs out of steps may have up to 50 meV left. The size correction (after Kumagai and Oba) uses a static permittivity of 17.6 to 18.1 by axis.", "The remaining notes are on the crystal's structure and ground state.", "The gap in r²SCAN is typically 20 to 30% too narrow, by our tests."], "caution": "Some of these results are doubtful; see the notes after them.", "structure": {"origin_choice": 2, "cell": {"a": 12.307, "c": 14.75}, "sites": [["La", "16g", 0.1719, 0.4219, 0.875], ["La", "16h", 0, 0.0094, 0.3343], ["Si", "16h", 0, 0.1266, 0.0944], ["O", "8e", 0, 0.25, 0.1376], ["O", "16h", 0, 0.0274, 0.1698], ["O", "32i", 0.1155, 0.1098, 0.0421], ["Se", "4a", 0, 0.75, 0.125], ["Se", "4b", 0, 0.25, 0.375], ["Se", "16f", 0.3529, 0, 0]], "relaxed_in": "r²SCAN", "starting_structure": "a calculated one from the Materials Project"}, "values": {"host_band_gap_eV": 3.33, "stable_charges": [-1, -2, -4], "further_charges_may_be_stable": true, "transition_levels": [{"charges": "-1/-2", "above_valence_band_eV": null, "below_conduction_band_eV": null}, {"charges": "-2/-4", "above_valence_band_eV": 1.23, "below_conduction_band_eV": 2.1}], "formation_energy_with_fermi_level_at_valence_band_top_eV": {"-1": null, "-2": 6.58, "-4": 9.04}, "formation_energy_with_fermi_level_in_mid_gap_eV": 2.38, "growth_for_these_energies": {"favours_the_defect": "most", "chemical_potentials_from_elements_at_0_K_eV": {"Si": -2.99}, "in_equilibrium_with": ["solid SiO₂ from the Materials Project", "solid La₂SiO₄Se from the Materials Project", "solid LaSe₂ from the Materials Project"]}, "opposite_growth": {"chemical_potentials_from_elements_at_0_K_eV": {"Si": 0.0}, "in_equilibrium_with": ["elemental Si"], "adds_to_formation_energy_eV": 2.99}}, "ground_state": {"method": "r²SCAN", "program": "our DFT code", "energy_above_hull_meV_per_atom": 0, "magnetic_order": "none"}, "notes_on_the_results": {"notes": ["Aligned by the mean electrostatic potential, HSE06's valence-band top lies 0.29 eV below r²SCAN's, and its conduction-band bottom 0.32 eV above r²SCAN's, whose gap is 2.73 eV with the supercell's settings. Unless it is said below, a deep level stays put while those edges move, so its depth changes by that edge's shift.", "The level (−1/−2) isn't settled: at a charge of −1, its hole might trap itself in so polar a crystal, and no distortion that would trap it was calculated. The level (−2/−4) takes more than one electron at once, but there the charge −3 lies 0.06 eV higher with its hole self-trapped (and its self-interaction taken out), so near that a negative U isn't shown. It isn't known whether the defect can turn positive.", "At a charge of −4, its 4 nearest O (at first 1.64 Å away) move by 0.2 to 0.4 Å outwards. At a charge of −2, one O atom nearby moves 1.0 Å away from the site, and then has 3 La at 2.26 to 2.35 Å and 1 Se at 2.72 Å, while 2 other O atoms move 0.5 to 1.0 Å, and two Se have formed a bond of 2.45 Å.", "The following capture's numbers are only for information, and aren't settled, since one of its two states is never stable. At a charge of −3 the defect can capture an electron from the conduction-band bottom, which frees 2.16 eV. The atoms then move, by 8.8 amu^½ Å in mass-weighted distance, and give 1.08 eV to phonons, so the emission peaks at 1.09 eV. Of that relaxation, 0.47 eV is the correction for the cell's size, mostly for the ions' polarisation beyond it. The motion and its forces are only those within the cell. By the forces that set off that motion, the phonons' mean energy is 28 meV, and so the Huang–Rhys factor is 38. That makes the band 0.41 eV wide at half its height in the cold, and 0.58 eV at 300 K. The two states' parabolas cross 0.27 eV up, which is the classical barrier to capture without light. Any error in HSE06's gap passes into these energies. This capture is at the level (−3/−4), 1.17 eV above the valence-band top and 2.16 eV below the conduction-band bottom. That isn't among the levels above, since the state at a charge of −3 misses being stable by 0.06 eV where it comes nearest. In that state the hole traps itself. It is shared by two Se, which close from 3.42 to 3.05 Å and hold 33% of its orbital each.", "At a charge of +1 at least one starting structure didn't settle, or rearranged the whole cell, and is left out. At a charge of −2 or above, the vacancy's holes can bond the anions around it in many ways. So further starting structures brought those anions together, or moved one towards the empty site. The most promising new structures, if any, were also relaxed in r²SCAN, and count where it finds them clearly lower. A still lower one isn't ruled out. Much of the conduction-band bottom lies on La, whose 4f levels r²SCAN misplaces, so the defect's levels are less sure than usual.", "These further numbers aren't settled. A state at a charge of −1 isn't counted, since this method can't put a further, loosely held hole on the same footing as the trapped first one. If it is counted, then by r²SCAN's own states, at +2, +1, 0, −1, −2, −3 and −4, without the trapped one, (−1/−2) lies 2.26 eV inside the valence band, and the metastable (0/−1) lies 0.92 eV above the valence-band top. A level so far inside a band says little of the defect, since one of its two states is then far from the lowest at its charge. A carrier in a wide orbital is counted from its band edge there, and moves with it from r²SCAN to HSE06. The energy of so spread a hole depends on the cell. At its one k-point, the perfect crystal's highest filled level lies 0.17 eV below the valence-band top.", "With the Fermi level at the valence-band top, Se on Si's site and a distant vacancy of Se together cost 1.7 eV less, so there this vacancy may turn into such a pair. Whether a charge more positive than −1 is stable isn't known, since that turns on an energy that this method can't give.", "These numbers aren't settled, and are only for information. With the Fermi level at the valence-band top, the formation energy came out at 7.49 eV at a charge of +2, 6.34 eV or less at 0 and 6.39 eV or less at −1. A bound isn't a run's energy, but that of the next charge with a weakly bound carrier added.", "With the Fermi level at the valence-band top, the formation energy is 7.87 eV at a charge of −3. By these runs that charge is never stable.", "O₂ is taken as no richer than at 1000 K and 1 bar, and all else is at 0 K. With the Fermi level less than 1.07 eV below the conduction-band bottom its energy is below zero, so it would form until it had pushed the Fermi level back.", "The size correction reaches 2.2 eV, so the energy at a charge of −4 is less sure. Only the nearest neighbours are listed, so longer bonds may be left out. HSE06 often makes so wide a gap too narrow, by a few tenths of an eV or, in the widest, by over 2 eV, so levels may lie further from one edge or both than is given, and one just inside the true gap may be missed. The edges' error also passes into the formation energies of charged states, and of those with a shallow or localised carrier."], "on_the_method": {"known_error": "This sort of defect wasn't checked systematically, but donors' levels deeper than 0.1 eV were 0.4 eV from measured ones on average, and anion vacancies' 0.6 eV; formation energies were 0.5 eV off for Schottky and Frenkel pairs, nearly all in halides, and a like calculation of neutral oxygen vacancies was 0.8 eV off."}}, "run_times": {"this_property": ["Our DFT code, r²SCAN single point (64 atoms, 2×2×2 k-mesh): 23 s on 4 vCPUs (AMD EPYC).", "Our DFT code, HSE06 single point with band energies (64 atoms, 2×2×2 k-mesh, bands at 1 k-point): 14 min on 32 vCPUs (AMD EPYC).", "Our DFT code, r²SCAN single point with band energies (64 atoms, 16 k-points, bands at 4 k-points): 23 s on 16 vCPUs (AMD EPYC).", "Our DFT code, r²SCAN DFPT Γ-point phonons, permittivity and Born charges with their ground state (64 atoms, 16 k-points, further k-points of its own for the field's response): 5.2 min on 16 vCPUs (AMD EPYC).", "pydefect, finite-size charge corrections, 45 runs: 2 to 4 s each on 4 vCPUs (AMD EPYC), summing to 1.9 min.", "Its runs, timed or not, include those on the perfect crystal, and any on an element, but not those behind its hull of competing phases."]}}